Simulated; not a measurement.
{"formula": "K4CdBr6", "space_group": "R-3c", "property": "band gap under pressure", "method": {"name": "r²SCAN+rVV10, from cells of slightly less and more volume with the shape and atoms relaxed, at 0 K", "program": "dft", "known_error": "In our tests of r²SCAN on nine mostly stiff crystals without moments, the gap's dE/d ln V was on average 1.0 eV from the measured one and its dE/dP 7 meV per GPa, though a soft crystal's error per GPa can be many times that."}, "notes": ["The remaining notes are on the crystal's structure and ground state.", "The gap of a halide in r²SCAN+rVV10 is typically 25 to 35% too narrow, by our tests."], "values": {"gap_slope_with_pressure_meV_per_GPa": 69.0, "gap_slope_with_log_volume_eV": -1.26, "least_direct_gap_slope_with_log_volume_eV": -1.43, "hydrostatic_bulk_modulus_GPa": 18.3}, "structure": {"cell": {"a": 12.6, "c": 15.493}, "sites": [["K", "6a", 0, 0, 0.25], ["K", "18e", 0.3823, 0, 0.25], ["Cd", "6b", 0, 0, 0], ["Br", "36f", 0.0344, 0.1955, 0.396]], "relaxed_in": "r²SCAN+rVV10", "starting_structure": "a calculated one from the Materials Cloud three-dimensional crystals database, as copied in the data set Massive Atomic Diversity"}, "ground_state": {"method": "r²SCAN+rVV10", "program": "dft", "energy_above_hull_meV_per_atom": 0, "band_gap_eV": 3.88, "magnetic_order": "none"}, "notes_on_the_results": {"notes": ["With 2% less and more volume (steps of 0.02 in ln V), and the shape and atoms relaxed, the pressure changes by +0.38 and −0.35 GPa, which is a bulk modulus of 18.3 GPa. Each 1% of volume changes a by 0.35% and c by 0.30%.", "The r²SCAN+rVV10 gap changes by +25 meV when squeezed and by −25 meV when stretched, so dE/d ln V is −1.26 eV and dE/dP is 69.0 meV per GPa.", "The least direct gap changes by +29 meV when squeezed and by −28 meV when stretched, so its dE/d ln V is −1.43 eV and its dE/dP is 77.9 meV per GPa."]}, "run_times": {"this_property": ["r²SCAN+rVV10 relaxation in a fixed cell, 5 runs (22 atoms, 54 k-points): from 10 s (1 step) to 24 s (4 steps) on 16 vCPUs (AMD EPYC), summing to 84 s.", "r²SCAN+rVV10 single point with band energies, 3 runs (22 atoms, 3×3×3 k-mesh, bands at 9 k-points): 8 to 11 s each on 16 vCPUs (AMD EPYC), summing to 28 s.", "Together these used 30 vCPU-minutes."]}}